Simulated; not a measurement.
{"material": "amorphous SiO₂/largely crystalline HfO₂ with an oxide layer of 75% Ce and 25% Gd", "family": "dipole layers between amorphous silica and largely crystalline hafnia", "design": {"dopant": "Ce", "codopant": "Gd", "share": 25}, "added_cations_1e14_per_cm2": {"Ce": 5.44, "Gd": 1.81}, "method": "Learned potentials made this structure. NEP89 quenched the two films, and PET-MAD relaxed them, and then, with every mass set to 25 u, melted the middle of the stack at 5000 K, held it at 3200 K for 4.5 ps, cooled it to 1400 K in 9 ps and then to 100 K, and relaxed it. r²SCAN in VASP at 420 eV (PAW, Γ point, dipole correction) then relaxed it for up to 12 steps, towards 0.12 eV/Å. Atoms tagged 0 stayed where the potentials put them, and those tagged 2 moved as one body. A threshold shift is the vacuum step of a blank, which is the same stack with a layer of HfO₂, less this stack's. The learned potential is poor for open 4f shells, so it melted Y in place of Gd, and only the DFT relaxation tells the two apart. There Gd is trivalent, with its 4f electrons held in the core, so their levels are left out of the gap. Our DFT code has no PAW file of Eu, Gd or Yb with 4f in the core, so VASP calculated these cells. The undoped ones are our DFT code's.", "check_against_measurements": "This method missed its check: for six elements, differences between mean shifts were 0.32 V off, where 0.25 was allowed and predicting no change gives 0.44. That supports a large change's direction, and not its size. The other quantities are unchecked. No measured shift was compared for Ce. Measured with Gd alone, in other stacks: about −0.35 V from a cap of unknown dose, though +0.11 V without the gate's silicon overlayer (Caraveo-Frescas et al., Applied Physics Letters, 2012).", "limits": "There is no silicon channel, gate metal or fixed charge, and the layer was put at the interface by hand. The potentials have no explicit long-range electrostatics. PET-MAD's energies favour large dipoles more than r²SCAN's do, so it probably exaggerates differences between layers. The slab's free faces can set its gap. The melt's height is fixed by an assumed volume for each oxide, which the added thickness mostly repeats.", "note": "This is one small glass. Its step scatters from glass to glass by 0.6 to 1.2 V, depending on the layer, so only the mean of many is a prediction. A state's shares are of its weight inside VASP's PAW spheres, and another division would give other shares.", "zero_of_the_shifts": "The blank only adds HfO₂ to HfO₂, which should shift nothing, yet its vacuum step lies 0.26 ± 0.05 V from that of the stack with no layer, for an unknown cause. So the zero of these shifts is unsure by about that much, and those from the blank were mostly more negative than the measured ones.", "threshold_shift_of_all_cells_V": {"mean": -0.508, "standard_error": 0.065, "cells": 121, "mean_from_the_stack_with_no_layer": -0.233}, "r2SCAN": {"vacuum_step_hafnia_less_silica_eV": -1.269, "slab_gap_eV": 1.7, "highest_filled_state_shares": {"O": 0.85, "Si": 0.0, "Hf": 0.05, "Ce": 0.09, "Gd": 0.01}, "lowest_empty_state_shares": {"O": 0.01, "Si": 0.0, "Hf": 0.0, "Ce": 0.99, "Gd": 0.0}, "threshold_shift_V": -0.251, "largest_force_left_eV_per_angstrom": 0.341, "dopants": {"Ce": {"effective_coordination_number": 4.57, "oxygen_bond_angstrom": 2.206, "share_of_its_oxygens_on_Si": 0.42, "share_of_its_oxygens_on_Hf": 0.46}, "Gd": {"effective_coordination_number": 5.03, "oxygen_bond_angstrom": 2.254, "share_of_its_oxygens_on_Si": 0.45, "share_of_its_oxygens_on_Hf": 0.45}}, "Si_O_Si_bridges": 42, "oxygens_on_one_Si": 12, "O_O_bonds": 0}, "structure_from_the_learned_potentials": {"cell_angstrom": [10.5, 10.5, 30.0], "elements": "O Si O Si O O O Si O O Si Si O O Si Si O Si O Si O O O O O O Si O O Si Si O Si O O O O O O O O O Si O Si Si Si Si O O O O O O O O Si Si O O O O Si Si O O Si O O O O Si O O Hf O Hf O O O O O O O Hf Hf O Hf O O O O O O O O O O O Hf O Hf O O O Hf Hf O Hf O Hf O O O O Hf O O O O O Hf Hf Hf O Hf O Hf O O O O O Hf Hf O Hf Hf Hf O Hf O Hf O Ce Ce O Gd Ce Gd O Ce O O O O Ce O O O O O O O O O Ce", "tags": "10011010111001110001011000111001110010000001100101111000100010110011111012112111111111122212211122222221211122212221212122211111222121122221112211111111111111111111111", "positions_angstrom": [[7.103, 3.711, 11.731], [8.084, 5.656, 6.891], [2.458, 1.23, 8.087], [2.54, 10.363, 11.679], [4.142, 6.538, 10.279], [4.621, 7.228, 5.796], [2.423, 3.028, 10.171], [8.967, 0.831, 7.475], [3.742, 6.875, 12.83], [6.366, 8.141, 10.989], [2.952, 2.805, 11.72], [7.81, 8.662, 7.092], [7.625, 8.585, 8.725], [8.363, 6.536, 10.937], [3.348, 7.444, 11.402], [6.669, 9.256, 9.86], [8.011, 5.58, 8.519], [2.859, 3.557, 6.058], [8.404, 7.239, 6.564], [9.912, 6.245, 16.398], [5.014, 1.647, 7.534], [3.72, 6.413, 18.156], [3.353, 1.223, 12.004], [6.356, 9.006, 6.46], [0.539, 3.223, 8.255], [4.599, 8.04, 8.259], [5.833, 2.68, 11.553], [9.209, 3.623, 13.145], [8.789, 5.56, 20.46], [5.016, 5.669, 6.21], [3.93, 6.607, 8.685], [7.406, 10.437, 10.689], [1.228, 7.379, 9.503], [1.959, 3.394, 12.841], [9.648, 1.973, 6.526], [4.716, 5.544, 7.788], [1.525, 0.537, 10.551], [10.43, 6.488, 9.243], [6.643, 5.344, 6.126], [5.637, 10.237, 9.049], [2.336, 6.854, 8.443], [2.965, 3.714, 7.669], [6.07, 1.26, 8.68], [9.401, 4.308, 10.438], [7.426, 7.328, 11.978], [10.417, 3.417, 6.737], [4.815, 8.59, 6.73], [8.603, 0.408, 11.606], [9.85, 0.458, 8.77], [9.851, 9.929, 11.216], [8.245, 0.4, 13.185], [6.043, 1.59, 12.744], [1.753, 7.176, 11.028], [3.967, 4.629, 5.463], [7.546, 1.38, 8.033], [0.984, 8.976, 9.335], [6.622, 0.377, 13.704], [3.644, 0.997, 6.945], [3.87, 9.921, 6.515], [9.304, 4.615, 6.506], [4.454, 3.488, 11.805], [1.226, 3.705, 5.754], [9.065, 5.743, 9.752], [8.727, 3.435, 11.614], [8.76, 9.914, 6.687], [3.258, 1.998, 5.698], [0.28, 10.28, 9.89], [8.473, 8.23, 12.821], [5.898, 2.176, 10.008], [6.655, 6.404, 13.057], [7.124, 2.561, 18.628], [2.073, 2.758, 8.622], [5.882, 9.488, 13.532], [3.271, 9.207, 22.715], [8.407, 4.126, 19.1], [8.551, 8.036, 20.882], [1.519, 8.093, 23.001], [1.529, 7.956, 20.932], [1.505, 2.657, 20.888], [1.039, 6.021, 16.405], [9.062, 5.439, 15.28], [5.15, 2.66, 20.898], [6.651, 5.234, 18.981], [3.22, 3.664, 18.222], [5.348, 9.106, 18.939], [3.186, 6.712, 20.168], [10.436, 10.381, 15.007], [10.27, 0.18, 24.104], [8.518, 4.278, 24.53], [5.017, 4.277, 24.537], [3.328, 8.692, 19.178], [8.521, 1.472, 24.479], [1.522, 9.532, 24.527], [4.099, 5.036, 20.433], [10.053, 8.23, 18.673], [1.373, 5.709, 19.606], [10.269, 9.208, 22.714], [8.518, 9.53, 24.53], [5.019, 6.72, 24.48], [3.271, 5.427, 24.106], [10.266, 1.43, 22.519], [3.271, 0.177, 24.106], [1.516, 6.722, 24.472], [6.722, 0.084, 18.508], [1.515, 1.473, 24.476], [10.174, 1.73, 20.38], [10.376, 6.906, 20.215], [8.42, 2.88, 20.848], [6.77, 0.178, 24.106], [3.272, 3.958, 22.715], [8.518, 2.842, 23.004], [7.043, 8.014, 18.881], [6.765, 3.959, 22.716], [3.271, 1.431, 22.524], [5.02, 9.529, 24.533], [10.439, 9.496, 16.781], [6.764, 6.681, 22.524], [5.136, 7.631, 20.694], [6.767, 9.209, 22.714], [10.119, 2.98, 18.777], [10.269, 6.68, 22.519], [8.518, 8.093, 23.003], [6.768, 5.427, 24.108], [3.122, 8.02, 17.05], [0.552, 0.086, 19.811], [8.505, 9.44, 19.219], [4.874, 8.857, 16.961], [7.504, 1.546, 16.834], [1.522, 4.28, 24.529], [3.27, 6.681, 22.522], [5.023, 1.472, 24.482], [3.293, 1.306, 19.294], [8.521, 6.719, 24.474], [3.372, 3.216, 20.147], [6.953, 6.636, 20.383], [10.27, 3.956, 22.714], [5.019, 8.091, 23.005], [1.521, 2.842, 23.002], [10.27, 5.428, 24.103], [6.65, 0.734, 15.274], [6.606, 1.354, 20.307], [8.963, 2.384, 15.791], [5.018, 2.841, 23.006], [6.768, 1.433, 22.522], [2.274, 5.401, 14.321], [2.617, 10.398, 20.441], [9.05, 1.899, 11.186], [1.167, 4.231, 17.707], [0.042, 2.184, 14.417], [5.223, 7.631, 14.372], [9.042, 0.163, 17.608], [7.354, 4.598, 14.543], [3.478, 9.093, 11.206], [8.457, 0.394, 20.54], [6.495, 3.366, 16.173], [3.251, 7.286, 15.265], [10.45, 8.588, 13.48], [1.64, 9.826, 12.901], [1.077, 3.375, 15.61], [9.707, 7.818, 15.969], [5.179, 10.388, 20.509], [3.661, 4.561, 15.542], [1.815, 9.476, 17.056], [0.762, 6.71, 13.646], [9.504, 5.495, 17.825], [6.103, 5.953, 15.692], [5.011, 4.737, 17.234]]}, "structure_after_r2SCAN": {"cell_angstrom": [10.5, 10.5, 30.0], "elements": "O Si O Si O O O Si O O Si Si O O Si Si O Si O Si O O O O O O Si O O Si Si O Si O O O O O O O O O Si O Si Si Si Si O O O O O O O O Si Si O O O O Si Si O O Si O O O O Si O O Hf O Hf O O O O O O O Hf Hf O Hf O O O O O O O O O O O Hf O Hf O O O Hf Hf O Hf O Hf O O O O Hf O O O O O Hf Hf Hf O Hf O Hf O O O O O Hf Hf O Hf Hf Hf O Hf O Hf O Ce Ce O Gd Ce Gd O Ce O O O O Ce O O O O O O O O O Ce", "tags": "10011010111001110001011000111001110010000001100101111000100010110011111012112111111111122212211122222221211122212221212122211111222121122221112211111111111111111111111", "positions_angstrom": [[7.11, 3.87, 11.554], [8.084, 5.656, 6.891], [2.458, 1.23, 8.087], [2.571, 10.452, 11.66], [4.166, 6.579, 10.282], [4.621, 7.228, 5.796], [2.415, 3.068, 10.168], [8.967, 0.831, 7.475], [3.771, 7.015, 12.823], [6.347, 8.187, 11.002], [2.963, 2.881, 11.712], [7.81, 8.662, 7.092], [7.625, 8.585, 8.725], [8.393, 6.589, 10.906], [3.358, 7.517, 11.366], [6.681, 9.282, 9.856], [8.011, 5.58, 8.519], [2.859, 3.557, 6.058], [8.404, 7.239, 6.564], [9.971, 6.875, 16.248], [5.014, 1.647, 7.534], [3.858, 7.264, 18.092], [3.387, 1.307, 11.994], [6.356, 9.006, 6.46], [0.539, 3.223, 8.255], [4.599, 8.04, 8.259], [5.852, 2.82, 11.496], [9.207, 3.848, 13.072], [8.98, 6.447, 20.344], [5.016, 5.669, 6.21], [3.93, 6.607, 8.685], [7.433, 10.473, 10.661], [1.227, 7.379, 9.498], [1.948, 3.455, 12.837], [9.648, 1.973, 6.526], [4.716, 5.544, 7.788], [1.57, 0.571, 10.495], [10.43, 6.488, 9.243], [6.643, 5.344, 6.126], [5.637, 10.237, 9.049], [2.336, 6.854, 8.443], [2.965, 3.714, 7.669], [6.07, 1.26, 8.68], [9.467, 4.351, 10.395], [7.453, 7.369, 11.932], [10.417, 3.417, 6.737], [4.815, 8.59, 6.73], [8.606, 0.498, 11.574], [9.85, 0.458, 8.77], [9.882, 10.036, 11.219], [8.312, 0.477, 13.168], [6.167, 1.822, 12.743], [1.784, 7.182, 11.011], [3.967, 4.629, 5.463], [7.546, 1.38, 8.033], [0.984, 8.976, 9.335], [6.741, 0.68, 13.773], [3.644, 0.997, 6.945], [3.87, 9.921, 6.515], [9.304, 4.615, 6.506], [4.452, 3.59, 11.768], [1.226, 3.705, 5.754], [9.072, 5.766, 9.73], [8.714, 3.542, 11.56], [8.76, 9.914, 6.687], [3.258, 1.998, 5.698], [0.312, 10.305, 9.872], [8.422, 8.341, 12.77], [5.873, 2.189, 9.997], [6.704, 6.433, 13.018], [7.298, 3.38, 18.585], [2.073, 2.758, 8.622], [5.921, 9.836, 13.698], [3.458, 10.086, 22.661], [8.546, 4.944, 19.067], [8.746, 8.913, 20.856], [1.706, 8.972, 22.946], [1.722, 8.837, 20.887], [1.667, 3.531, 20.839], [1.1, 6.691, 16.332], [9.244, 6.084, 15.037], [5.347, 3.535, 20.852], [6.791, 6.048, 19.006], [3.399, 4.49, 18.244], [5.54, 9.946, 18.943], [3.34, 7.572, 20.083], [10.511, 11.042, 14.977], [10.457, 1.059, 24.049], [8.705, 5.157, 24.475], [5.204, 5.156, 24.483], [3.507, 9.552, 19.123], [8.708, 2.351, 24.424], [1.708, 10.411, 24.473], [4.23, 5.9, 20.36], [10.208, 9.034, 18.644], [1.501, 6.593, 19.554], [10.456, 10.086, 22.66], [8.705, 10.408, 24.475], [5.206, 7.599, 24.426], [3.458, 6.306, 24.051], [10.453, 2.309, 22.464], [3.458, 1.056, 24.052], [1.703, 7.6, 24.418], [6.932, 0.906, 18.5], [1.702, 2.352, 24.422], [10.332, 2.582, 20.363], [10.553, 7.784, 20.238], [8.597, 3.752, 20.824], [6.956, 1.057, 24.051], [3.459, 4.837, 22.66], [8.705, 3.721, 22.949], [7.243, 8.86, 18.867], [6.952, 4.838, 22.662], [3.458, 2.31, 22.469], [5.207, 10.407, 24.478], [10.546, 10.143, 16.764], [6.951, 7.56, 22.469], [5.31, 8.484, 20.629], [6.954, 10.088, 22.659], [10.253, 3.791, 18.764], [10.456, 7.559, 22.465], [8.705, 8.972, 22.949], [6.955, 6.306, 24.053], [3.386, 8.879, 16.968], [0.704, 0.938, 19.801], [8.692, 10.288, 19.213], [5.099, 9.735, 16.992], [7.609, 2.214, 16.824], [1.709, 5.158, 24.475], [3.458, 7.56, 22.468], [5.21, 2.35, 24.428], [3.492, 2.176, 19.262], [8.708, 7.598, 24.419], [3.55, 4.062, 20.172], [7.133, 7.483, 20.336], [10.457, 4.835, 22.66], [5.206, 8.97, 22.95], [1.708, 3.721, 22.948], [10.457, 6.306, 24.048], [6.942, 1.211, 15.276], [6.787, 2.214, 20.281], [8.975, 3.191, 15.747], [5.205, 3.719, 22.952], [6.955, 2.312, 22.468], [2.314, 5.998, 14.376], [2.782, 11.244, 20.377], [9.028, 1.995, 11.19], [1.316, 4.98, 17.71], [0.232, 2.738, 14.416], [5.347, 7.874, 14.252], [9.247, 0.922, 17.557], [7.571, 4.897, 14.629], [3.487, 9.162, 11.196], [8.636, 1.273, 20.497], [6.438, 3.831, 16.148], [3.413, 7.954, 15.267], [10.301, 9.057, 13.549], [1.639, 9.969, 12.876], [1.215, 4.017, 15.605], [9.755, 8.478, 15.93], [5.375, 11.258, 20.473], [3.822, 5.283, 15.549], [1.922, 10.186, 16.953], [0.818, 7.273, 13.634], [9.49, 6.139, 17.631], [6.385, 6.472, 15.762], [5.163, 5.483, 17.263]]}, "run_times": ["melt and quench of 2 cells with the learned potential PET-MAD, 64 runs (167 atoms): 2,707 to 6,148 s each on 4 vCPUs (AMD EPYC, Intel Xeon).", "r²SCAN relaxation in VASP, 127 runs (167 atoms): 1,610 to 22,745 s each on 16 vCPUs (AMD EPYC, Intel Xeon).", "HSE06 single point in VASP, 4 runs (167 atoms): 1,684 to 2,945 s each on 16 vCPUs (AMD EPYC, Intel Xeon).", "r²SCAN relaxation in VASP, with no result as it passed its time limit: 24,004 s on 16 vCPUs (Intel Xeon)."]}